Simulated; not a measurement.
{"formula": "ZnPd(NH3)4(C2O4)2·4H2O", "space_group": "I222", "property": "Bader charges", "method": {"name": "r²SCAN+rVV10, with Bader's analysis of the density", "program": "our DFT code", "known_error": "In our tests on over 100 crystals, our DFT code's and VASP's mean charges of an element differed by 0.01 e in the median, and by about 0.3 e at most, in perchlorates, where our DFT code's match a calculation with all the electrons."}, "notes": ["Sites are numbered by element in the order of the structure's list, and are given only where an element's atoms differ by 0.05 e or more.", "A Bader charge is not an oxidation state: in a salt it's usually smaller, and in an alloy it also counts how the atoms share the space.", "Our own script averages the atoms' charges, and gives any maximum of the density on a bond between two like atoms of a non-metal or metalloid to those atoms.", "The remaining notes are on the crystal's structure and ground state.", "In a crystal of molecules, the gap in r²SCAN+rVV10 was typically 35 to 45% narrower than by G₀W₀ in our tests."], "values": {"mean_charges_e": {"N": -1.12, "H": 0.53, "Zn": 1.44, "Pd": 0.75, "C": 1.74, "O": -1.28}, "charges_of_unlike_sites_e": {"H1": 0.65, "H2": 0.46, "H3": 0.45, "H4": 0.65, "H5": 0.45}, "mean_basin_volumes_Å3": {"N": 15.4, "H": 2.5, "Zn": 8.6, "Pd": 21.7, "C": 5.4, "O": 17.6}}, "structure": {"cell": {"a": 7.094, "b": 7.118, "c": 15.013}, "sites": [["N", "8k", 0.0027, 0.2068, 0.5952], ["H", "8k", 0.0016, 0.3617, 0.9456], ["H", "8k", 0.0175, 0.1481, 0.6569], ["H", "8k", 0.1171, 0.2867, 0.4046], ["H", "8k", 0.1103, 0.5048, 0.8124], ["H", "8k", 0.1133, 0.2975, 0.5873], ["Zn", "2a", 0, 0, 0], ["Pd", "2c", 0, 0, 0.5], ["C", "8k", 0.1101, 0.0052, 0.8191], ["O", "4g", 0, 0.2852, 0], ["O", "4j", 0, 0.5, 0.148], ["O", "8k", 0.1877, 0.0145, 0.7453], ["O", "8k", 0.1909, 0.0037, 0.8945]], "relaxed_in": "r²SCAN+rVV10", "starting_structure": "a calculated one from the Materials Project"}, "ground_state": {"method": "r²SCAN+rVV10", "program": "our DFT code", "energy_above_hull_meV_per_atom": 57, "magnetic_order": "none"}, "run_times": {"this_property": ["Our DFT code, r²SCAN+rVV10 single point with Bader charges (42 atoms, 120 k-points): 28 s on 16 vCPUs (Intel Xeon)."]}}